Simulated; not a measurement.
{"formula": "YSc2In3Se6", "space_group": "C2/m", "property": "point defect", "of": {"defect": "Se vacancy", "site": ["Se", "4i", 0.2799, 0, 0.7994]}, "method": {"name": "r²SCAN+rVV10 supercell at one k-point, searched from several starting structures in PBEsol, corrected for its size, and set against HSE06's band edges", "program": "VASP 6.6.1, with our DFT code for the band edges and the permittivity, and pydefect 0.10.1 for the correction", "known_error": "Seven anion vacancies' levels were 0.6 eV from measured ones on average; formation energies were 0.5 eV off for Schottky and Frenkel pairs, nearly all in halides, and a like calculation of neutral oxygen vacancies was 0.8 eV off."}, "notes": ["Charges from +2 to 0 were calculated, in a supercell of 48 atoms whose images lie 11.2 Å apart. There, at one mean-value k-point, away from Γ, VASP relaxed seven defect structures with PBEsol, and then, with r²SCAN+rVV10, the best at each charge that the defect held. A relaxation stops, often at its first step in the second functional, once it is predicted to gain under 4 meV more in the first or 8 meV in the second, and that gain is counted. One that runs out of steps may have up to 50 meV left. The size correction (after Kumagai and Oba) uses a static permittivity of 30 to 54 by axis. Of two sites it is on the one that is lowest at a charge of +2, by 0.05 eV in PBEsol. Its other charges were started only there, and on another site its levels may differ."], "caution": "Some of these results are doubtful; see the notes after them.", "structure": {"cell": {"a": 6.879, "b": 11.895, "c": 7.959, "beta": 106.67}, "sites": [["Y", "2a", 0, 0, 0], ["Sc", "4g", 0, 0.3332, 0], ["In", "2d", 0, 0.5, 0.5], ["In", "4h", 0, 0.1625, 0.5], ["Se", "4i", 0.2799, 0, 0.7994], ["Se", "8j", 0.2414, 0.1733, 0.2053]], "relaxed_in": "r²SCAN+rVV10", "starting_structure": "a calculated one from the Alexandria database"}, "values": {"host_band_gap_eV": 0.73, "stable_charges": [1, 0], "further_charges_may_be_stable": true, "transition_levels": [{"charges": "+1/0", "above_valence_band_eV": 0.06, "below_conduction_band_eV": 0.67}], "formation_energy_with_fermi_level_at_valence_band_top_eV": {"+2": 2.55, "+1": 2.53, "0": 2.59}, "formation_energy_with_fermi_level_in_mid_gap_eV": 2.59, "growth_for_these_energies": {"favours_the_defect": "most", "chemical_potentials_from_elements_at_0_K_eV": {"Se": -1.31}, "in_equilibrium_with": ["the phases into which the crystal would decompose, in its place", "elemental In", "solid InSe from the Materials Project"]}, "unpaired_electrons": {"+1": 1, "0": 0}}, "ground_state": {"method": "r²SCAN+rVV10", "program": "our DFT code", "energy_above_hull_meV_per_atom": 40, "magnetic_order": "none"}, "notes_on_the_results": {"notes": ["Aligned by the mean electrostatic potential, HSE06's valence-band top lies 0.09 eV below r²SCAN+rVV10's, and its conduction-band bottom 0.18 eV above r²SCAN+rVV10's, whose gap is 0.46 eV with the supercell's settings. Unless it is said below, a deep level stays put while those edges move, so its depth changes by that edge's shift.", "At a charge of +1, with one unpaired electron and 57% of the atoms' spin on two Sc and one Y, its 2 nearest Sc (at first 2.72 Å away) move about 0.15 Å outwards, its nearest Y (at first 2.83 Å away) moves about 0.05 Å outwards, and its 3 nearest In (at first 3.17 to 3.24 Å away) move about 0.1 Å inwards. At a charge of 0, its 2 nearest Sc (at first 2.72 Å away) move about 0.15 Å outwards, its nearest Y (at first 2.83 Å away) moves by under 0.05 Å on average, and its 3 nearest In (at first 3.17 to 3.24 Å away) move by 0.3 to 0.7 Å inwards.", "These energies put the crystal 40 meV per atom above its competing phases of other formulas, so it is taken as level with them, which narrows the chemical potentials' range or fixes them.", "No run was made at a negative charge, since the search stops where PBEsol shows no level of the defect's own for more electrons, so such a state isn't ruled out.", "A separate search, for the crystal's doping limits, found this defect lower, with a formation energy at the valence-band top of 2.47 eV at a charge of −1, 2.68 eV at −2 and 3.20 eV at −3, though perhaps on another site. So a stable charge or a level may be missing or wrong here.", "At a charge of +2, where it isn't stable, the last carriers may be the band's own, which only so small a cell holds near the defect. The level (+1/0) lies inside r²SCAN's own valence band, and would leave the gap if it moved with that edge to HSE06's. The level (+1/0) lies so near the valence-band top that the charge +1 may not be stable.", "The remaining notes are on the crystal's structure and ground state.", "In r²SCAN+rVV10, a gap as narrow as this crystal's is often half the real one, or less."]}, "run_times": {"this_property": ["Our DFT code, r²SCAN single point (12 atoms, 30 k-points): 13 s on 4 vCPUs (AMD EPYC).", "Our DFT code, r²SCAN single point (12 atoms, 160 k-points): 11 s on 16 vCPUs (AMD EPYC).", "Our DFT code, r²SCAN single point with band energies, 2 runs (12 atoms, 84 k-points): 10 s (bands at 36 k-points) and 17 s (bands at 135 k-points) on 16 vCPUs (AMD EPYC).", "Our DFT code, HSE06 single point with band energies (12 atoms, 48 k-points, bands at 4 k-points): 3.6 min on 16 vCPUs (AMD EPYC).", "Our DFT code, r²SCAN single point with band energies (12 atoms, 63 k-points, bands at 4 k-points): 14 s on 4 vCPUs (AMD EPYC).", "Our DFT code, r²SCAN DFPT Γ-point phonons, permittivity and Born charges with their ground state (12 atoms, 84 k-points, 525-point k-mesh for the density and further k-points of its own for the field's response): 5.2 min on 16 vCPUs (AMD EPYC).", "pydefect, finite-size charge corrections, 7 runs: 2 to 3 s each on 4 vCPUs (AMD EPYC), summing to 19 s.", "Its runs, timed or not, include those on the perfect crystal, and any on an element, but not those behind its hull of competing phases."]}}